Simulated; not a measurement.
{"formula": "PbWO4I", "space_group": "C2/m", "property": "effective masses", "method": {"name": "r²SCAN+rVV10 without spin–orbit coupling or phonons, as the bare bands' conductivity masses, averaged over each edge's carriers at 300 K", "program": "The DFT code and BoltzTraP2 26.3.1", "known_error": "Without spin–orbit coupling, masses in compounds of Tl, Pb, Bi, Po or At can be far off, and in our tests on two lead chalcogenides were about four times the measured ones or more."}, "notes": ["The layers lie in the ab plane.", "A carrier's mass is the harmonic mean over directions.", "The distance to the next band is the least at one k-point, among the states within 0.1 eV of the edge.", "Spin–orbit coupling on its heavy atoms can change the masses markedly.", "Coordinates of k are in the reciprocal axes of the conventional cell.", "The remaining notes are on the crystal's structure and ground state.", "The gap in r²SCAN+rVV10 is typically 20 to 30% too narrow, by our tests.", "With spin–orbit coupling a gap in r²SCAN+rVV10 is usually too narrow, so it needn't be nearer the real one than the gap without."], "structure": {"cell": {"a": 11.841, "b": 7.219, "c": 7.12, "beta": 104.64}, "sites": [["Pb", "4i", 0.2288, 0, 0.3411], ["W", "4i", 0.1277, 0, 0.7657], ["O", "4i", 0.0233, 0, 0.2444], ["O", "4i", 0.2121, 0, 0.0111], ["O", "8j", 0.1639, 0.1949, 0.6386], ["I", "4i", 0.4673, 0, 0.8059]], "relaxed_in": "r²SCAN+rVV10", "starting_structure": "a calculated one from the Alexandria database"}, "values": {"electron_mass_mₑ": 1.4, "electron_masses_by_direction_mₑ": {"at 3° from c": 0.5, "at 3° from the normal to the bc plane": 7.2, "along b": 20}, "electron_mass_within_layers_mₑ": 7.5, "electron_density_of_states_mass_mₑ": 4.0, "effective_density_of_conduction_states_at_300_K_per_cm3": 2e+20, "conduction_bottom_at": "zone-boundary point k = (1, 0, −0.5)", "distance_to_the_next_conduction_band_eV": 2.75, "hole_mass_mₑ": 2.3, "hole_masses_by_direction_mₑ": {"along b": 1.1, "at 2° from c": 2.5, "at 2° from the normal to the bc plane": 26}, "hole_mass_within_layers_mₑ": 2.1, "hole_density_of_states_mass_mₑ": 3.2, "effective_density_of_valence_states_at_300_K_per_cm3": 1.4e+20, "valence_top_at": "zone-boundary point k = (1, 0, 0)", "distance_to_the_next_valence_band_eV": 0.12}, "ground_state": {"method": "r²SCAN+rVV10", "program": "dft", "energy_above_hull_meV_per_atom": 124, "magnetic_order": "none"}, "run_times": {"this_property": ["r²SCAN+rVV10 single point with band energies, 6 runs (14 atoms, 48 k-points): from 15 s (bands at 55 k-points) to 43 s (bands at 320 k-points) on 16 vCPUs (Intel Xeon), summing to 2.6 min.", "r²SCAN+rVV10 single point with band energies (14 atoms, 48 k-points, bands at 1 k-point): 36 s on 4 vCPUs (Intel Xeon).", "BoltzTraP2, band interpolation and Boltzmann transport (14 atoms, 3 bands, 726 irreducible k-points): 25 s on 4 vCPUs (AMD EPYC).", "Together these used 46 vCPU-minutes."]}}